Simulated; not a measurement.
{"film": "Ni", "face": "Ni(111)", "precursor": "NiCp(NO)", "co_reactants": ["O2"], "abbreviations": {"CpH": "cyclopentadiene, C5H6", "Cp": "cyclopentadienyl, C5H5"}, "about": "A calculated cycle of thermal atomic layer deposition (ALD), in growth on one face of the film itself, so it says nothing of nucleation on another material. Its values are calculated, and use a measurement only where they say so. The precursor and the process may never have been tried, and volatility wasn't calculated. * marks an adsorbed species, (g) a gas and (s) a solid. Formulas show which atoms are joined, and no multiple bonds.", "caveat": "In rev-vdW-DF2's tests of this slab with Cl, CO and an adatom, a finer k-mesh than the energies' moved an energy of adsorption by up to 0.01 eV (0.8%), a wider cell (where the site was the same) by 0.007 eV (0.4%), and more held layers by 0.01 eV (0.6%), where the percentages are of those energies' mean size. r²SCAN+rVV10 makes the clean slab a stronger magnet than rev-vdW-DF2 does (0.81 μB an atom against 0.65), and can stand apart on it: counted from CH₄ and H₂, it puts a C atom 0.48 eV higher, against at most 0.13 on the pure metals without spin.", "series": ["Thermal ALD on Ni(111) with O2, in which the metal's precursor changes", "Thermal ALD on Ni(111) from NiCp(NO), in which the co-reactant changes", "Thermal ALD from NiCp(NO) and O2, in which the film or its face changes"], "conditions": "NiCp(NO) at 10 Pa for 2 s, then O2 at 100 Pa for 10 s, each followed by 5 s in vacuum.", "method": {"slab": "The slab was cut from the crystal at rev-vdW-DF2's lattice (a = 3.497 Å), and is 6.1 Å thick, with its lowest 50% of atoms held. It's a magnet in rev-vdW-DF2, with up to 0.7 μB on an atom, and the learned potentials that proposed its structures take no spin.", "dft": "Plane-wave PAW DFT in our DFT code. Each adsorbed fragment and each step was calculated alone on a slab about 11 to 14 Å wide. Learned potentials proposed poses and paths, and rev-vdW-DF2 gave the structures and the adsorbates' harmonic vibrations. r²SCAN+rVV10, optB88-vdW and RPBE are single points on those. optB88-vdW is close kin to rev-vdW-DF2, so their agreement shows little. RPBE has no dispersion, and can leave a molecule unbound on those structures, which acts as a false barrier to its landing, so its kinetics means little for bulky precursors.", "network": "The steps were listed by rule: the loss of each ligand, the scissions of small fragments, chosen transfers of H and of ligands, and the ways to volatile products. A step outside that list may be faster. A metal complex or silane that any of our cycles doses is taken only in the pose in which it lands, even where a step makes it on the face. Some have a form that is lower by 0.2 to about 2 eV, so such a step can be far too slow. A larger ligand breaks down only by the one or two routes that a rough search with the learned potential PET-MAD found easiest, and takes H in one order. That choice matters: for one Ru precursor, adding other cycles' carbon fragments cut the growth 7 to 600 times, and the precursor's own deposition thousands of times.", "rates": "Harmonic transition-state theory, on the adsorbates' own modes less a saddle's lowest, with those under 50 cm⁻¹ raised to that, and ideal gases with their full entropy. There's no tunnelling, and equivalent paths count once. Diffusion and a molecule's landing in its adsorbed state are assumed to have no barrier. An atom joins or leaves a solid, with no barrier, as a bare adatom. On a flat face a lone one usually lies well above the solid, so the last ligand may leave more easily at a real step or island. A metal atom can also do so with one of the face's O, as at a kink, and in a further run with one halogen. Either can give etching, which may or may not be real. Where DFT's layers of a compound film's own elements, or of Al or Zn, gather into islands, atoms also pass straight between those and the solids, which can speed etching as well as growth, though a step's values are a lone adatom's. Other atoms first have to leave theirs.", "simulation": "Our own mean-field rate equations, with 15 sites a nm² and nothing fitted to measurements, ran from the clean face for up to 100 cycles. Residues can go on building up for thousands, so even a growth that isn't marked as still changing may later fall, or stop. By-products never return, one with a metal, Si or B but no C or H leaves no faster than its vapour pressure in that functional allows (where it isn't also a reactant, and the calculated solids and 100 Pa of O2 can make it up; RPBE's is often many powers of ten above the others', and can give false etching), and the face keeps its structure. In a cycle, residues stay on top and block the face, and a solid that their chemical potentials favour is only noted. The precursor was also run by itself, on the steps that all its cycles on this face share, and once more with its metal's carbides, nitrides, oxides and phosphides free to grow and one atomic layer of the film within reach. Any carbon of its own can also become graphite, with no barrier, in a third such run, and in no other. In those three its own O, and its N except on a nitride, are crowded as its other fragments are. No other solid has a surface of its own, so the model can miss the growth of an oxide that ends a real window. The cycles ended sooner only where they repeated exactly, or were very slow to integrate. Any others are marked as still changing if their deposit varied by over 5% plus 0.005 atoms a nm² in the last 30, unless they swing. A swing's mean can depend on the time steps. Bare foreign adatoms that are under 1e-20 a site name no solid, unless the face also holds islands of them, or bare carbon chains.", "crowding": "A fragment's binding weakens as in DFT's layers of it, or of one with the same two or more atoms other than H, and steeply beyond the densest, which a small cell can make too sharp for a large ligand. Any other, and NH3, is raised by the layer's spreading pressure times its van der Waals footprint, and if it's volatile by at most its binding. Any attraction in DFT's layers is left out, unless single atoms gather into islands. A gas with a calculated vapour pressure counts as volatile above 1e-4 Pa, a sharp switch that can itself start or stop the growth. Only this cycle's own layers lend their curves, so another cycle on this face may crowd the same fragment differently. A molecule that may lie on top of the layer takes almost no room, so one that evaporates slowly can pile up past a layer. A metal complex's saddle is raised as its reactants are, and any other by the mean of its two sides. There are no hydrogen bonds between unlike species, so NH3 and H2O are hindered too much. In 5678 of our rev-vdW-DF2 calculations of a fragment or a saddle in a layer of another, made after this rule was chosen, the mean rise was 0.52 eV, and 0.80 eV by this rule, whose mean error was 0.50 eV (77% of the rises' mean size). 40% of those layers were of O, CO, Cl or F, and 75% on pure metals. A full layer can jam, since a step's products need their whole size in it, which can give a false lack of growth. Growth can be very sensitive to those sizes: making one residue 7% smaller cut one cycle's a hundredfold, and giving fragments that differ only in H their own sizes, in place of one, moved some onsets by over 200 K, in several functionals alike. The model also assumes that H crowds only H, that bare metal atoms crowd only each other, that a co-reactant's own O, N, halogen, Si, B, Al or Zn species crowd only each other (but for O beside a halide or oxide precursor), and that all the rest crowd each other. In DFT's layers those groups do crowd each other. The assumption stands in for a real layer's defects and for reactions on top of it, so the groups' amounts can add up to more than a real face holds. One further run has a single group. Where a layer was calculated in two cells, and its lone fragment binds more strongly in the wider one than in the narrower, that gain is left out, as is any smaller repulsion."}, "checks_against_measurements": ["This model missed our pass mark against published processes (70% of each outcome right, and temperatures within 50 K, better than guessing their median and 75% in order). So did an earlier version, whose cases guided its changes. It ran at its own doses, on flat faces, and is fitted to no case, but wasn't built blind to any. Growth counted, self-limited or not, at any temperature that the paper tried, unless one foreign solid stayed favoured. The figures are rev-vdW-DF2's. Its new cases are too few for a pass. Of 6 processes that grew the metal, it grew it in 3, but all of those are just old cases with one more dose. In 6 that grew an oxide or a nitride, it grew no metal, but nothing else either. For 7 precursors, its temperatures of decomposition were a mean 219 K from the published ones (42% of the absolute temperature; +162 K with its sign), or 120 K (23%; +40 K) if their carbon can become graphite, against 85 K for guessing their median. Many of the published ones are only upper bounds, and one is disputed. On the old cases, which are no test of the changes, it grew the metal in 19 of the 24 that did (RPBE in 4, and rev-vdW-DF2 in 2 if every adsorbate crowds every other), and wrongly in 3 of the 11 that didn't. It was off by 78 K (16%; +58 K) in 18 lowest reported temperatures of growth, against 47 K for guessing, and by 267 K (50%; +255 K) in 8 of decomposition, or 126 K (24%; +37 K) with graphite, against 86 K. Temperatures outside 50 to 650 °C count as those ends, and without graphite 9 of the 15 precursors didn't decompose below 650 °C. Most of the processes that grew the metal burn the ligands of Ru, Rh or Ir, and none confirms the model's growth from a chloride, or of a silicide or an aluminide.", "The model also missed our pass mark on published processes for Co, Cu, Ni, Pt, W and four nitrides, with no silicide or aluminide among them. They were listed beforehand, but the model was then changed after runs on closely related cycles, and a few weren't calculated. In rev-vdW-DF2 it grew the metal in 13 of 15 that did (7 if every adsorbate crowds every other, and 4 in RPBE), though two of those were only a Cu precursor's own decomposition. The count stayed at 13 until more of nitrogen's steps were added, which made it 14, but that came after these results had been seen, so the gain is no test. It grew the metal in just 2 of 12 more that had been set aside as poorer tests. It grew a conducting nitride in 2 of 10 that did, and only from 450 °C. Of 28 that gave an oxide, another nitride or nothing, it wrongly grew the conductor in 11 (4 with that crowding), and nothing in 14. With O₂ or O₃ as the only co-reactant, all 12 processes of Co, Cu, Ni and W really gave oxides, but it gave the metal in 7. It was off by a mean 122 K (23% of the absolute temperature; +89 K with its sign) in 11 lowest reported temperatures of growth, most of all on the nitrides, against 79 K for guessing their median. In 11 temperatures of decomposition, many only bounds and none on Cu or Ni, it was off by 264 K (51%; +264 K), or 135 K (26%; +84 K) with graphite, against 66 K. Those figures count as 650 °C the 2 that didn't grow below that, and the 7 that didn't decompose (1 with graphite).", "Against the tabulated enthalpies of 26 whole reactions of 12 precursors (halides, carbonyls and RuO₄), for each molecule of precursor, the mean absolute error was 1.57 eV (47% of the mean size) in rev-vdW-DF2, 1.59 (47%) in r²SCAN+rVV10, 1.94 (57%) in optB88-vdW and 1.76 (52%) in RPBE. Every one was too far uphill in every method, so the methods' spread doesn't show this error. VASP repeated three of them in all but RPBE, and was a further 0.05 to 0.36 eV uphill (2% to 13% of the error). In rev-vdW-DF2, 93 differences between them of over 0.3 eV (5.1 on average) were 15% off, and 95% had the right sign. So rev-vdW-DF2 missed our pass mark (0.5 eV and 15%). For 3 that burn two precursors' ligands, the mean absolute error was 5.53 eV (8.9% of the mean size) in rev-vdW-DF2, 4.46 (7.1%) in r²SCAN+rVV10, 5.67 (9.1%) in optB88-vdW and 4.88 (7.8%) in RPBE. So rev-vdW-DF2 missed our pass mark (the same).", "Against 15 barriers of small molecules on Ru, Rh, Ir and NiAl, derived from measurements (three are those of functionals that match molecular beams, one of them RPBE), the mean absolute error was 0.41 eV (46% of the mean size) in rev-vdW-DF2, 0.50 (55%) in r²SCAN+rVV10, 0.35 (39%) in optB88-vdW and 0.16 (18%) in RPBE. On average rev-vdW-DF2 put the 7 from the gas 0.56 eV (77%) too low, the 5 splittings on the surface 0.29 eV (31%) too low and the 3 recombinations 0.28 eV (22%) too high. In rev-vdW-DF2, 29 differences between them of over 0.2 eV (0.87 on average) were 58% off, and 86% had the right sign. So rev-vdW-DF2 missed our pass mark (0.2 eV and 25%, with differences under 50% off and 85% right in sign). RPBE met it. Trends between faces are barely tested. No measured case had a halogen, a precursor or a large ligand, or was on Mo or a silicide.", "Against 9 binding energies of H, O and small molecules on Ru, Rh and Ir, derived from measurements, the mean absolute error was 0.33 eV (29% of the mean size) in rev-vdW-DF2, 0.49 (43%) in r²SCAN+rVV10, 0.33 (29%) in optB88-vdW and 0.29 (25%) in RPBE. In rev-vdW-DF2, all of them were too strong. RPBE's error is mostly that of NH₃ and two alkanes, which it binds too weakly or not at all. In rev-vdW-DF2, 7 differences between them of over 0.2 eV (0.61 on average) were 25% off, and 100% had the right sign. So rev-vdW-DF2 missed our pass mark (0.2 eV and 25%, with differences under 50% off and 85% right in sign). Trends between faces are barely tested. No measured case had a halogen, a precursor or a large ligand, or was on Mo or a compound."], "this_network": {"fragments": 90, "steps": {"with a saddle": 150, "with an estimated top": 4}, "layers": 18}, "how_steps_are_given": "Each functional's list is the reaction energy and the barrier (electronic, in eV), and log10 of the rate constant per second at 200, 300 and 400 °C. All are for the bare face, and count from reactants that lie apart, so crowding changes them. A rate is the constant times each reactant's coverage, and a landing's is for one site at its dose's pressure. The bonds and the prefactor are rev-vdW-DF2's, and the prefactor goes with the electronic barrier at 300 °C. The lists of fastest steps rank only scissions, chosen transfers and desorption, and not additions or most other reverse steps, which may be faster.", "cycle": {"simulation": "rev-vdW-DF2's at 325 °C", "outcome": "self-limited growth", "its last cycle's balance for each Ni atom, to two figures, without traces but with side reactions, which an endless supply of gas can make huge": "NiCp(NO)(g) + 4.2 O2(g) → Ni(s) + 0.077 CpH(g) + 3.1 CO2(g) + 1.5 CO(g) + 1.5 H2(g) + 0.97 NO(g) + 0.78 H2O(g)", "route": "One closed route along that cycle's net flows, for one unit of Ni. Others run beside it, so its net reaction needn't be the balance.", "net": {"reaction": "NiCp(NO)(g) + 11/2 O2(g) → Ni(s) + 5 CO2(g) + 3/2 H2(g) + NO(g) + H2O(g)", "electronic energy, and free energy at 200, 300 and 400 °C with each gas at 1 bar, in eV": {"rev-vdW-DF2": [-21.74, -22.97, -23.2, -23.44], "r²SCAN+rVV10": [-21.63, -22.87, -23.09, -23.33], "optB88-vdW": [-21.9, -23.14, -23.37, -23.6], "RPBE": [-21.37, -22.61, -22.84, -23.07]}, "agreement": "The functionals agree on the sign at 300 °C, where they differ by up to 0.53 eV, or 2% of its mean size.", "by_other_methods": {"about": "Enthalpy at 298 K, partly from measurement. The gases and the solid's free atoms are in each method, in Gaussians, with rev-vdW-DF2's vibrations. The atoms condense by their elements' measured enthalpies of sublimation (CRC Handbook, 2000), and a compound forms from its elements in rev-vdW-DF2. It has no spin–orbit coupling, whose lowering of a heavy atom would put deposition further downhill. No rate or simulation uses it. Against the tabulated enthalpies of 12 reductions of gaseous halides and oxides by H₂, the mean absolute error was 0.46 eV (20% of the mean size) in ωB97M-V, 0.55 (23%) in ωB97M(2) and 0.35 (15%) in CCSD(T). So ωB97M-V missed our pass mark (0.5 eV and 15%). On the 26 reactions by which the slabs' methods were checked, the mean absolute error was 0.72 eV (21% of the mean size) in ωB97M-V, 0.85 (25%) in ωB97M(2) and 0.32 (9.4%) in CCSD(T). On the 3 that burn ligands, the mean absolute error was 1.68 eV (2.7% of the mean size) in ωB97M-V, 1.68 (2.7%) in ωB97M(2) and 0.32 (2.1%) in CCSD(T) (on the 1 that gave a value). No scored case had Rh or Ir. The double hybrid ωB97M(2) can break down on Ni and Co complexes: it gives 4.0 eV for Ni(CO)4 → Ni + 4 CO, over twice CCSD(T)'s 1.9. No scored case had Co.", "enthalpy_at_25_°C_eV": {"CCSD(T)": -23.31, "ωB97M-V": -24.25, "ωB97M(2)": -22.63}}}, "doses": [{"dose": "NiCp(NO)", "sum": "NiCp(NO)(g) → Ni(s) + CCHCCHC* + 3/2 H2(g) + NO(g)", "steps": [{"step": "NiCp(NO)(g) → NiCp(NO)*", "rev-vdW-DF2": [-2.17, 0.0, 3.8, 3.8, 3.7], "r²SCAN+rVV10": [-2.57, 0.0, 3.8, 3.8, 3.7], "optB88-vdW": [-2.23, 0.0, 3.8, 3.8, 3.7], "RPBE": [-0.56, 0.0, 3.8, 3.8, 3.6]}, {"step": "NiCp(NO)* → Ni(Cp)* + NO*", "rev-vdW-DF2": [-0.26, 0.44, 8.9, 9.7, 10.3], "r²SCAN+rVV10": [-0.06, 0.52, 8.1, 9.1, 9.7], "optB88-vdW": [-0.25, 0.44, 8.9, 9.7, 10.3], "RPBE": [-0.53, 0.38, 9.6, 10.3, 10.8], "bonds_at_the_saddle": "Ni–N 2.29 Å", "log10_prefactor": 13.6}, {"step": "Ni(Cp)* → Ni* + (Cp)*", "rev-vdW-DF2": [0.13, 0.41, 8.2, 8.8, 9.2], "r²SCAN+rVV10": [0.18, 0.49, 7.2, 8.0, 8.6], "optB88-vdW": [0.22, 0.5, 7.1, 7.9, 8.5], "RPBE": [0.79, 1.14, 0.3, 2.3, 3.7], "bonds_at_the_saddle": "Ni–C 2.63 Å", "log10_prefactor": 12.3}, {"step": "(Cp)* → CHCHCHCHCH*", "rev-vdW-DF2": [0.52, 0.9, 3.6, 5.2, 6.3], "r²SCAN+rVV10": [0.49, 0.91, 3.6, 5.1, 6.3], "optB88-vdW": [0.61, 0.97, 2.9, 4.6, 5.8], "RPBE": [0.7, 1.02, 2.4, 4.2, 5.4], "bonds_at_the_saddle": "C–C 2.04 Å", "log10_prefactor": 13.2}, {"step": "CHCHCHCHCH* → CHCHCCHCH* + H*", "rev-vdW-DF2": [-0.2, 0.35, 10.6, 11.0, 11.4], "r²SCAN+rVV10": [-0.29, 0.24, 11.8, 12.1, 12.2], "optB88-vdW": [-0.19, 0.39, 10.2, 10.7, 11.1], "RPBE": [-0.16, 0.39, 10.1, 10.7, 11.1], "bonds_at_the_saddle": "C–H 1.65 Å", "log10_prefactor": 14.1}, {"step": "CHCHCCHCH* → CHCHCCHC* + H*", "rev-vdW-DF2": [0.1, 0.72, 6.6, 7.8, 8.6], "r²SCAN+rVV10": [0.14, 0.75, 6.3, 7.5, 8.4], "optB88-vdW": [0.15, 0.77, 6.0, 7.3, 8.2], "RPBE": [0.17, 0.8, 5.7, 7.0, 7.9], "bonds_at_the_saddle": "C–H 1.79 Å", "log10_prefactor": 14.1}, {"step": "CHCHCCHC* → CCHCCHC* + H*", "rev-vdW-DF2": [0.12, 0.75, 6.4, 7.6, 8.4], "r²SCAN+rVV10": [0.19, 0.8, 5.8, 7.1, 8.0], "optB88-vdW": [0.17, 0.81, 5.8, 7.1, 8.0], "RPBE": [0.2, 0.84, 5.4, 6.8, 7.8], "bonds_at_the_saddle": "C–H 1.80 Å", "log10_prefactor": 14.2}, {"step": "NO* → NO(g)", "rev-vdW-DF2": [2.66, 2.66, -10.9, -6.1, -2.8], "r²SCAN+rVV10": [2.56, 2.56, -9.8, -5.2, -2.0], "optB88-vdW": [2.6, 2.6, -10.2, -5.5, -2.3], "RPBE": [1.96, 1.96, -3.5, 0.0, 2.5], "log10_prefactor": 17.3}, {"step": "2 H* → H2*, with no saddle by assumption", "times": "3/2", "note": "Many starts of H2* fell apart as they relaxed on the learned potential PET-MAD, so the simulation lets it split and rejoin with no saddle, beside any path that has one. DFT didn't test that.", "reaction_energy_eV": {"rev-vdW-DF2": 0.82, "r²SCAN+rVV10": 0.85, "optB88-vdW": 0.79, "RPBE": 0.76}}, {"step": "H2* → H2(g)", "times": "3/2", "rev-vdW-DF2": [0.26, 0.26, 11.8, 12.2, 12.4], "r²SCAN+rVV10": [0.35, 0.35, 10.9, 11.4, 11.7], "optB88-vdW": [0.2, 0.2, 12.5, 12.7, 12.9], "RPBE": [0.0, 0.0, 13.0, 13.1, 13.1], "log10_prefactor": 14.4}, {"step": "Ni* → Ni(s)", "reaction_energy_eV": {"rev-vdW-DF2": -1.17, "r²SCAN+rVV10": -1.26, "optB88-vdW": -1.11, "RPBE": -1.05}}]}, {"dose": "O2", "sum": "CCHCCHC* + 11/2 O2(g) → 5 CO2(g) + H2O(g)", "steps": [{"step": "CCHCCHC* → CCHC* + CHC*", "rev-vdW-DF2": [0.48, 1.47, -1.6, 1.1, 3.0], "r²SCAN+rVV10": [0.52, 1.54, -2.3, 0.5, 2.5], "optB88-vdW": [0.52, 1.48, -1.6, 1.1, 2.9], "RPBE": [0.51, 1.53, -2.2, 0.6, 2.6], "bonds_at_the_saddle": "C–C 2.15 Å", "log10_prefactor": 14.0}, {"step": "CCHC* → CHC* + C*", "rev-vdW-DF2": [0.23, 1.26, 0.3, 2.6, 4.2], "r²SCAN+rVV10": [0.21, 1.19, 1.1, 3.3, 4.8], "optB88-vdW": [0.25, 1.28, 0.1, 2.5, 4.1], "RPBE": [0.34, 1.33, -0.3, 2.1, 3.8], "bonds_at_the_saddle": "C–C 2.03 Å", "log10_prefactor": 13.8}, {"step": "O2(g) → O2*", "times": "11/2", "rev-vdW-DF2": [-1.67, 0.0, 5.2, 5.1, 5.1], "r²SCAN+rVV10": [-1.82, 0.0, 5.2, 5.1, 5.1], "optB88-vdW": [-1.73, 0.0, 5.2, 5.1, 5.1], "RPBE": [-0.91, 0.0, 5.2, 5.1, 5.1]}, {"step": "O2* → 2 O*, with no saddle by assumption", "times": "11/2", "note": "Many starts of O2* fell apart as they relaxed on the learned potential PET-MAD, so the simulation lets it split and rejoin with no saddle, beside any path that has one. DFT didn't test that.", "reaction_energy_eV": {"rev-vdW-DF2": -3.28, "r²SCAN+rVV10": -3.46, "optB88-vdW": -3.27, "RPBE": -3.09}}, {"step": "CHC* + O* → CHCO*", "times": "2", "rev-vdW-DF2": [0.09, 1.81, -5.9, -2.6, -0.2], "r²SCAN+rVV10": [0.19, 1.97, -7.6, -4.0, -1.4], "optB88-vdW": [0.12, 1.82, -6.0, -2.7, -0.3], "RPBE": [-0.1, 1.78, -5.6, -2.3, 0.0], "bonds_at_the_saddle": "C–O 1.85 Å", "log10_prefactor": 13.3}, {"step": "CHCO* → CO* + CH*", "times": "2", "rev-vdW-DF2": [-0.83, 0.31, 10.2, 10.8, 11.2], "r²SCAN+rVV10": [-0.58, 0.49, 8.3, 9.2, 9.8], "optB88-vdW": [-0.88, 0.3, 10.3, 10.9, 11.2], "RPBE": [-0.91, 0.24, 10.9, 11.4, 11.7], "bonds_at_the_saddle": "C–C 1.80 Å", "log10_prefactor": 13.5}, {"step": "CH* + O* → HCO*", "times": "2", "rev-vdW-DF2": [0.52, 1.46, -2.2, 0.5, 2.4], "r²SCAN+rVV10": [0.6, 1.5, -2.7, 0.2, 2.1], "optB88-vdW": [0.49, 1.47, -2.3, 0.4, 2.4], "RPBE": [0.38, 1.47, -2.3, 0.5, 2.4], "bonds_at_the_saddle": "C–O 1.78 Å", "log10_prefactor": 13.4}, {"step": "HCO* → CO* + H*", "times": "2", "rev-vdW-DF2": [-1.26, 0.21, 11.3, 11.7, 11.9], "r²SCAN+rVV10": [-1.22, 0.16, 11.8, 12.1, 12.2], "optB88-vdW": [-1.21, 0.25, 10.9, 11.3, 11.6], "RPBE": [-1.31, 0.22, 11.2, 11.6, 11.8], "bonds_at_the_saddle": "C–H 1.17 Å", "log10_prefactor": 13.5}, {"step": "C* + O* → CO*", "rev-vdW-DF2": [-1.17, 1.65, -4.0, -1.0, 1.2], "r²SCAN+rVV10": [-1.05, 1.74, -5.0, -1.8, 0.5], "optB88-vdW": [-1.19, 1.65, -4.0, -1.0, 1.2], "RPBE": [-1.51, 1.6, -3.4, -0.5, 1.6], "bonds_at_the_saddle": "C–O 1.83 Å", "log10_prefactor": 13.6}, {"step": "CO* + O* → CO2*", "times": "5", "rev-vdW-DF2": [1.13, 1.62, -3.8, -0.8, 1.4], "r²SCAN+rVV10": [1.22, 1.52, -2.7, 0.1, 2.1], "optB88-vdW": [1.07, 1.62, -3.7, -0.7, 1.4], "RPBE": [0.49, 1.59, -3.4, -0.5, 1.6], "bonds_at_the_saddle": "O–C 1.59 Å", "log10_prefactor": 13.5}, {"step": "CO2* → CO2(g)", "times": "5", "rev-vdW-DF2": [0.15, 0.15, 12.5, 12.6, 12.7], "r²SCAN+rVV10": [0.22, 0.22, 11.8, 12.0, 12.2], "optB88-vdW": [0.21, 0.21, 11.9, 12.1, 12.3], "RPBE": [-0.08, 0.0, 13.0, 13.1, 13.1], "log10_prefactor": 14.0}, {"step": "H* + O* → OH*", "times": "2", "rev-vdW-DF2": [0.22, 1.25, 1.0, 3.3, 4.9], "r²SCAN+rVV10": [0.03, 1.3, 0.5, 2.9, 4.5], "optB88-vdW": [0.19, 1.28, 0.8, 3.1, 4.7], "RPBE": [0.18, 1.23, 1.3, 3.5, 5.1], "bonds_at_the_saddle": "O–H 1.32 Å", "log10_prefactor": 14.3}, {"step": "2 OH* → H2O* + O*", "rev-vdW-DF2": [0.25, 7.3, 8.3, 9.1], "r²SCAN+rVV10": [0.7, 0.83, 4.8, 6.2, 7.3], "optB88-vdW": [0.26, 0.58, 7.4, 8.4, 9.1], "RPBE": [-0.01, 0.44, 8.9, 9.6, 10.2], "bonds_at_the_saddle": "O–H 1.65 Å, H–O 1.02 Å", "log10_prefactor": 13.5}, {"step": "H2O* → H2O(g)", "rev-vdW-DF2": [0.44, 0.44, 10.6, 11.2, 11.6], "r²SCAN+rVV10": [9.0, 9.9, 10.5], "optB88-vdW": [0.46, 0.46, 10.4, 11.0, 11.5], "RPBE": [0.05, 0.05, 13.0, 13.1, 13.1], "log10_prefactor": 15.1}]}]}, "competing_reactions": {"fastest_steps_of_each_reactant_and_ligand": {"NiCp(NO)*": [{"step": "NiCp(NO)* → Ni(Cp)* + NO*", "values": "as above"}, {"step": "NiCp(NO)* → Ni(NO)* + (Cp)*", "note": "Its top isn't a converged saddle, but is held where a learned potential's was.", "rev-vdW-DF2": [-0.12, 6.8, 7.7, 8.4], "r²SCAN+rVV10": [-0.04, 0.76, 5.0, 6.3, 7.1], "optB88-vdW": [-0.01, 0.73, 5.3, 6.5, 7.3], "RPBE": [0.45, 1.37, -1.5, 0.9, 2.6], "log10_prefactor": 12.9}, {"step": "NiCp(NO)* → Ni(cyclo[CCHCHCHCH])(NO)* + H*", "rev-vdW-DF2": [-0.58, 0.76, 6.3, 7.5, 8.3], "r²SCAN+rVV10": [-0.47, 0.86, 5.3, 6.6, 7.6], "optB88-vdW": [-0.4, 0.89, 5.0, 6.4, 7.4], "RPBE": [0.21, 1.11, 2.7, 4.4, 5.7], "bonds_at_the_saddle": "C–H 1.61 Å", "log10_prefactor": 14.2}, {"step": "NiCp(NO)* → NiCp(NO)(g)", "rev-vdW-DF2": [2.17, 2.17, -5.4, -1.5, 1.2], "r²SCAN+rVV10": [2.57, 2.57, -9.6, -5.0, -1.7], "optB88-vdW": [2.23, 2.23, -6.1, -2.0, 0.8], "RPBE": [0.56, 0.56, 11.8, 12.7, 13.1], "log10_prefactor": 17.6}], "O2*": [{"step": "O2* → 2 O*", "rev-vdW-DF2": [-3.28, 0.04, 12.4, 12.4, 12.5], "r²SCAN+rVV10": [-3.46, 0.01, 12.7, 12.7, 12.7], "optB88-vdW": [-3.27, 0.04, 12.3, 12.4, 12.4], "RPBE": [-3.09, 0.07, 12.0, 12.1, 12.2], "bonds_at_the_saddle": "O–O 1.51 Å", "log10_prefactor": 12.7}, {"step": "O2* → O2(g)", "rev-vdW-DF2": [1.67, 1.67, -0.8, 2.2, 4.2], "r²SCAN+rVV10": [1.82, 1.82, -2.5, 0.8, 3.1], "optB88-vdW": [1.73, 1.73, -1.4, 1.7, 3.8], "RPBE": [0.91, 0.91, 7.3, 8.9, 10.0], "log10_prefactor": 16.9}], "(Cp)*": [{"step": "(Cp)* → CHCHCHCHCH*", "values": "as above"}, {"step": "(Cp)* → cyclo[CCHCHCHCH]* + H*", "rev-vdW-DF2": [0.67, 1.19, 2.2, 4.2, 5.6], "r²SCAN+rVV10": [0.68, 1.25, 1.6, 3.7, 5.1], "optB88-vdW": [0.72, 1.24, 1.6, 3.7, 5.2], "RPBE": [0.74, 1.28, 1.2, 3.4, 4.9], "bonds_at_the_saddle": "C–H 1.89 Å", "log10_prefactor": 14.7}, {"step": "(Cp)* + O* → cyclo[CCHCHCHCH]* + OH*", "rev-vdW-DF2": [0.9, 1.54, -1.9, 0.7, 2.5], "r²SCAN+rVV10": [0.72, 1.34, 0.2, 2.5, 4.0], "optB88-vdW": [0.9, 1.58, -2.4, 0.3, 2.2], "RPBE": [0.92, 1.59, -2.5, 0.2, 2.2], "bonds_at_the_saddle": "C–H 1.52 Å, H–O 1.18 Å", "log10_prefactor": 14.2}], "NO*": [{"step": "NO* → N* + O*", "rev-vdW-DF2": [-1.03, 1.33, -0.9, 1.5, 3.2], "r²SCAN+rVV10": [-1.31, 1.22, 0.2, 2.4, 4.0], "optB88-vdW": [-1.06, 1.3, -0.6, 1.7, 3.4], "RPBE": [-0.76, 1.55, -3.2, -0.5, 1.5], "bonds_at_the_saddle": "N–O 1.67 Å", "log10_prefactor": 13.1}, {"step": "NO* → NO(g)", "values": "as above"}]}, "the_precursor_alone": {"about": "One dose and purge of the precursor on the clean face at 400 °C, in rev-vdW-DF2's simulation.", "gases_given_off_less_taken_up_per_nm2": {"H2(g)": 4.8, "NiCp(NO)(g)": -3.5, "NO(g)": 3.5, "C2H2(g)": 0.11, "CO(g)": 0.035, "N2(g)": 0.014, "CpH(g)": 0.0079}, "left_on_each_nm2": {"CCHCHC*": 1.8, "CCHCCHC*": 0.94, "CCHC*": 0.83, "CHCCHC*": 0.72}, "one_of_its_routes": "NiCp(NO)(g) → Ni(s) + CCHCCHC* + 3/2 H2(g) + NO(g)", "steps": [{"step": "NiCp(NO)(g) → NiCp(NO)*", "values": "as above"}, {"step": "NiCp(NO)* → Ni(Cp)* + NO*", "values": "as above"}, {"step": "Ni(Cp)* → Ni* + (Cp)*", "values": "as above"}, {"step": "(Cp)* → CHCHCHCHCH*", "values": "as above"}, {"step": "CHCHCHCHCH* → CHCHCCHCH* + H*", "values": "as above"}, {"step": "CHCHCCHCH* → CHCHCCHC* + H*", "values": "as above"}, {"step": "CHCHCCHC* → CCHCCHC* + H*", "values": "as above"}, {"step": "NO* → NO(g)", "values": "as above"}, {"step": "2 H* → H2*, with no saddle by assumption", "times": "3/2", "values": "as above"}, {"step": "H2* → H2(g)", "times": "3/2", "values": "as above"}, {"step": "Ni* → Ni(s)", "values": "as above"}]}, "by_thermodynamics": {"about": "Each reactant's most favourable overall reaction by itself or with the film, whatever its rate, among the calculated solids and this network's gases, by rev-vdW-DF2's free energy at 300 °C.", "NiCp(NO)": {"reaction": "NiCp(NO)(g) → Ni(s) + 13/4 C(s) + 1/2 CO2(g) + 1/2 N2(g) + 5/4 CH4(g)", "electronic energy, and free energy at 200, 300 and 400 °C with each gas at 1 bar, in eV": {"rev-vdW-DF2": [-4.15, -4.89, -5.03, -5.16], "r²SCAN+rVV10": [-4.46, -5.2, -5.34, -5.47], "optB88-vdW": [-4.29, -5.02, -5.16, -5.29], "RPBE": [-3.62, -4.35, -4.49, -4.63]}, "agreement": "The functionals agree on the sign at 300 °C, where they differ by up to 0.85 eV, or 17% of its mean size."}, "O2": {"reaction": "2 Ni(s) + O2(g) → 2 NiO(s)", "electronic energy, and free energy at 200, 300 and 400 °C with each gas at 1 bar, in eV": {"rev-vdW-DF2": [-2.99, -2.14, -1.96, -1.79], "r²SCAN+rVV10": [-5.02, -4.16, -3.99, -3.82], "optB88-vdW": [-3.4, -2.54, -2.37, -2.2], "RPBE": [-2.08, -1.22, -1.05, -0.88]}, "agreement": "The functionals agree on the sign at 300 °C, where they differ by up to 2.94 eV, or 126% of its mean size."}}, "decomposition_in_the_gas": {"method": "Single points in Gaussian bases in our DFT code, on PBE0-D3(BJ) structures, for the single steps that a search with the learned potential OrbMol-v2 found likeliest. Saddles have transition-state theory's rates, and bonds that break without one a ceiling, from rejoining at every collision. The rates are for 10 Pa of the vapour in 100 Pa of N2, and are forward ones alone, so less is lost where the products rejoin. Surfaces, chains and routes of several steps aren't counted, and can be far faster. Against 5 measured rates of silanes' and aluminium alkyls' eliminations at high pressure, the rates were off by a mean factor of 18.1 in ωB97M-V, 19.8 in PBE0-D3(BJ) and 86.0 in r²SCAN-D4. As free-energy barriers, in ωB97M-V, 8 differences between them of over 0.2 eV (0.68 on average) were 29% off, and 100% had the right sign. So ωB97M-V missed our pass mark (tenfold, with differences under 50% off and 85% right in sign). No transition metal's rate was checked, nor the slowing at low pressure. These rates aren't in the simulation.", "NiCp(NO)": {"fastest_at_400_°C": "NiCp(NO) → NiCp + NO", "doubts": ["Some of these results are doubtful; see the notes after them."], "log10 of a ceiling on the calculated channels' forward rate per second at 200, 300 and 400 °C": {"ωB97M-V": [-5.5, -1.3, 1.3], "PBE0-D3(BJ)": [-10.2, -5.0, -1.4], "r²SCAN-D4": [-22.2, -14.8, -9.7], "ωB97M(2)": [-17.9, -11.3, -6.7], "CCSD(T)": [-17.3, -10.8, -6.3]}, "notes_on_the_results": {"doubts": ["ωB97M-V's energy of NiCp(NO) → NiCp + NO is 108 kJ/mol below CCSD(T)'s 351 (both electronic), so the main value is unsure."]}}, "O2": {"fastest_at_400_°C": "O2 → 2 O", "log10 of a ceiling on the calculated channels' forward rate per second at 200, 300 and 400 °C": {"ωB97M-V": [-48.3, -38.7, -32.0], "PBE0-D3(BJ)": [-49.1, -39.4, -32.5], "r²SCAN-D4": [-51.4, -41.2, -34.1], "ωB97M(2)": [-47.9, -38.4, -31.7], "CCSD(T)": [-45.8, -36.6, -30.2]}}}}, "simulated_growth": {"about": "Simulated every 25 °C. Growth is the metal's atoms a nm² in the last cycle, and counts from 0.15. It's unlimited, as in chemical vapour deposition, if it's over 30 or if a dose of the precursor by itself still deposits over a quarter as much after 200 to 1,900 s of it, on the shared steps, which lack any traps or routes that this cycle's add. That deposit may then still be changing, by tenfold or more. What one reactant deposits otherwise is named at about that share, and etching is a net loss of the metal. Such rates assume an endless supply of gas. Self-limited growth needn't be saturated, since the cycle may clear the residues that stop a reactant by itself. A window is where growth is self-limited, the metal's share of the deposit is within 9 at.% of the film's, the precursor doesn't go on depositing with its residues, and no foreign solid is named. One is named only if it's favoured at the end of every dose (in unlimited growth, of the precursor's), among the elements and the incomplete set of compounds, nearly all binary, that were calculated. The face also has to hold over one atom a nm² of each of its foreign elements, even if only in whole ligands, so a solid may be favoured within a window too. Of several, the one that gains most for each of its atoms is named, though another may be more stable. All four functionals put every checked deposition from a halide, a carbonyl or RuO4 too far uphill, by about half of its enthalpy's mean size, so a lack of growth, or etching, may be false even where they agree.", "doubt": "With O2 or O3 alone, all 12 checked published processes of Co, Cu, Ni and W gave oxides, which can't grow in these cycles, so the growth of metallic Ni is probably false. With no Hubbard U, rev-vdW-DF2 forms NiO from its elements with a static energy of -1.50 eV, 40% less in size than r²SCAN+rVV10's -2.51, so it may miss an oxide. The precursor's carbon has no sink in the model's main runs, so any that stays shuts the face, and limits the growth by assumption. A lack of deposition by the precursor alone, or a window's upper end, is therefore no sign that it's stable. In the other limit, if its carbon can also become graphite with no barrier, which may be too easy, the precursor alone first goes on depositing at 300 °C in rev-vdW-DF2. Only bare C atoms and chains become graphite, so any other fragments can jam the face, and delay that by over 100 K. NiO leaves as fast as its vapour pressure in the model allows at 550 to 650 °C in RPBE. That rate is an upper bound, and the pressure can be several powers of ten off, so any etching, onset or end of growth there is unsure. Near or below the simulated amounts of O*, DFT's layers rebuild the face or react, so their saturation is unsure, and a real face may go on reacting.", "rev-vdW-DF2": {"outcomes": {"50 °C": "no growth of Ni, with solid C favoured", "75 to 125 °C": "no growth of Ni, with solid NiO favoured", "150 to 225 °C": "no growth of Ni, with solid C favoured", "250 to 600 °C": "self-limited growth", "625 to 650 °C": "self-limited growth; the precursor by itself deposits more if its residues can form Ni3C (which is unstable to its elements at 300 °C, and so stands for an impure film)"}, "°C": [100, 150, 200, 250, 300, 350, 400], "Ni in a cycle": [0, 0, 0.0066, 0.19, 2.7, 4.2, 4.3], "Ni from the precursor alone, with no sink for its carbon": [0, 0, 0, 0, 0, 0, 0.005], "Ni from the precursor alone, if its residues can form solids, and its carbon graphite, with no barrier": [0, 0, 0, 0.007, 2.0, 4.2, 8.6], "C left in broken ligands by its first dose": [7.3, 8.4, 10, 12, 14, 17, 17], "at_225_°C_where_the_cycles_give_no_growth": {"left_on_each_nm2": {"O*": 9.4, "CCHC*": 2.4, "NO*": 2.3, "CCHCCHC*": 0.96}, "most_limiting_step": "CCHC* → CHC* + C*, in the dose and purge of O2. Its barrier on the bare face is 1.26 eV. Made ten times faster both ways, it raises the growth a few cycles later from 0.036 to 0.065, the most of 4 tried that pile up no residue. Over the last 20 of 200 more cycles the mean growth is 0.072 with that haste, and 0.028 without."}}, "r²SCAN+rVV10": {"outcomes": {"50 to 200 °C": "no growth of Ni, with solid NiO favoured", "225 to 350 °C": "self-limited growth, with solid NiO favoured", "375 to 550 °C": "self-limited growth", "575 to 650 °C": "self-limited growth; the precursor by itself deposits more if its residues can form Ni3C (which is unstable to its elements at 300 °C, and so stands for an impure film)"}, "°C": [100, 150, 200, 250, 300, 350, 400], "Ni in a cycle": [0, 0, 0.039, 0.97, 4.9, 4.4, 4.4], "Ni from the precursor alone, with no sink for its carbon": [0, 0, 0.0073, 0, 0, 0, 0.0079], "Ni from the precursor alone, if its residues can form solids, and its carbon graphite, with no barrier": [0, 0, 0.0084, 0, 4.9, 4.8, 15], "C left in broken ligands by its first dose": [7.8, 7.5, 8.3, 11, 18, 18, 18], "at_200_°C_where_the_cycles_give_no_growth": {"left_on_each_nm2": {"O*": 12, "NO*": 6.6, "CCHCCHC*": 0.69, "CHCCHC*": 0.28}, "most_limiting_step": "NO* → NO(g), in the dose and purge of NiCp(NO). Its barrier on the bare face is 2.56 eV. Made ten times faster both ways, it raises the growth a few cycles later from 0.039 to 0.1, the most of 2 tried that pile up no residue. Over the last 20 of 200 more cycles the mean growth is 0.14 with that haste, and 0.025 without."}}, "optB88-vdW": {"outcomes": {"50 to 75 °C": "no growth of Ni, with solid C favoured", "100 to 150 °C": "no growth of Ni, with solid NiO favoured", "175 to 225 °C": "no growth of Ni, with solid C favoured", "250 °C": "self-limited growth, with solid NiO favoured", "275 to 600 °C": "self-limited growth", "625 to 650 °C": "self-limited growth; the precursor by itself deposits more if its residues can form Ni3C (which is unstable to its elements at 300 °C, and so stands for an impure film)"}, "°C": [100, 150, 200, 250, 300, 350, 400], "Ni in a cycle": [0, 0, 0.014, 0.46, 3.7, 4.3, 4.6], "Ni from the precursor alone, with no sink for its carbon": [0, 0, 0, 0, 0, 0, 0], "Ni from the precursor alone, if its residues can form solids, and its carbon graphite, with no barrier": [0, 0, 0, 0, 0.023, 4.1, 7.9], "C left in broken ligands by its first dose": [7.5, 9.2, 11, 12, 16, 18, 18], "at_225_°C_where_the_cycles_give_no_growth": {"left_on_each_nm2": {"O*": 9.4, "CCHC*": 2.8, "NO*": 1.2, "CCHCCHC*": 1.1}, "most_limiting_step": "CCHC* → CHC* + C*, in the dose and purge of O2. Its barrier on the bare face is 1.28 eV. Made ten times faster both ways, it raises the growth a few cycles later from 0.068 to 0.14, the most of 24 tried that pile up no residue. Over the last 20 of 200 more cycles the mean growth is 0.15 with that haste, and 0.06 without."}}, "RPBE": {"outcomes": {"50 to 200 °C": "no growth of Ni, with solid C favoured", "225 °C": "self-limited growth, with solid C favoured", "250 to 625 °C": "self-limited growth", "650 °C": "self-limited growth; the precursor by itself deposits more if its residues can form Ni3C (which is unstable to its elements at 300 °C, and so stands for an impure film)"}, "°C": [100, 150, 200, 250, 300, 350, 400], "Ni in a cycle": [0, 0, 0.07, 1.2, 2.1, 3.2, 4.0], "Ni from the precursor alone, with no sink for its carbon": [0.0054, 0, 0, 0, 0, 0.018, 0.01], "the same if its residues can form solids": [0.0054, 0, 0, 0.013, 0, 0.028, 0.25], "Ni from the precursor alone, if its residues can form solids, and its carbon graphite, with no barrier": [0.0054, 0, 0.021, 0.036, 0.24, 1.7, 7.5], "C left in broken ligands by its first dose": [0.032, 0.86, 4.3, 4.9, 6.8, 9.4, 8.8], "at_200_°C_where_the_cycles_give_no_growth": {"left_on_each_nm2": {"O*": 9.4, "NO*": 1.7, "CCHCCHC*": 0.54}}}, "rev-vdW-DF2, if every adsorbate crowds every other": {"50 °C": "no growth of Ni, with solid NiO favoured", "75 to 300 °C": "no growth of Ni, with solid C favoured", "325 to 375 °C": "self-limited growth, with solid C favoured", "400 to 650 °C": "self-limited growth"}}, "one_simulated_cycle": {"about": "Cycle 7 of rev-vdW-DF2's simulation at 325 °C, on each nm². Only the largest amounts are given.", "doses": [{"dose": "NiCp(NO)", "gases_given_off_less_taken_up": {"CO(g)": 5.9, "H2(g)": 5.9, "NiCp(NO)(g)": -4.0, "NO(g)": 3.9, "CO2(g)": 1.3, "H2O(g)": 1.1, "CpH(g)": 0.31}, "left_after_its_purge": {"CCHCCHC*": 1.4, "C2*": 0.56, "CCHCHC*": 0.35, "CHCCHC*": 0.24, "CCHC*": 0.14, "N*": 0.09}}, {"dose": "O2", "gases_given_off_less_taken_up": {"O2(g)": -17, "CO2(g)": 11, "H2O(g)": 2.1, "H2(g)": 0.068}, "left_after_its_purge": {"O*": 9.5, "NO*": 0.09}}]}, "simulated_window_up_to_400_°C": {"rev-vdW-DF2": "250 to 400 °C", "r²SCAN+rVV10": "375 to 400 °C", "optB88-vdW": "275 to 400 °C", "RPBE": "250 to 400 °C", "agreement": "All have one, and share 375 to 400 °C.", "rev-vdW-DF2, if every adsorbate crowds every other": "400 °C", "what the precursor's own deposition leaves of each window if its carbon can also become graphite with no barrier": {"rev-vdW-DF2": "250 to 275 °C", "r²SCAN+rVV10": "none", "optB88-vdW": "275 to 300 °C", "RPBE": "250 to 325 °C"}, "caveat": "Within rev-vdW-DF2's window, a long dose of the precursor by itself favours solid C. It might go on decomposing on that solid, which the model can't show, so a real window may end far lower.", "solids_within_a_cycle": "At 325 °C rev-vdW-DF2 favours solid C after NiCp(NO), by 1.05 eV an atom; and NiO after O2, by 0.39 eV an atom. The model keeps such atoms on top, for another dose to remove, so a real film may be less pure, or that solid.", "self-limited growth, without the window's other conditions": {"rev-vdW-DF2": "250 to 400 °C", "r²SCAN+rVV10": "225 to 400 °C", "optB88-vdW": "250 to 400 °C", "RPBE": "225 to 400 °C"}}}